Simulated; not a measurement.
{"formula": "Y5Sn3", "space_group": "P6_3/mcm", "property": "relaxed structure and ground state", "method": {"name": "r²SCAN+D3", "program": "dft", "in_general": "The crystal is relaxed with density functional theory in a plane-wave PAW code, using r²SCAN+D3, with spin. That is r²SCAN, a meta-GGA functional, with the D3(BJ) correction for dispersion forces. DFT starts from a learned potential's guess (PET-MAD or PET-OMat) where that lies near the starting structure, and from the starting structure too where the guess goes far. A few collinear magnetic orders are tried wherever a moment survives, and the relaxation keeps the starting symmetry unless such an order lowers it. All this is at 0 K, for perfectly ordered crystals, without zero-point energy, spin–orbit coupling or a Hubbard U. D3 adds an attraction between pairs of atoms, whose strength goes by their elements and their numbers of neighbours. It is used with Becke–Johnson damping and without its three-body term. D4 has one, but its pair terms differ too, since they depend on charges and have other fitted numbers. In the binding between layers, chains or molecules, that difference outweighed the triples in about half of 38 crystals that we compared. For some elements the pairs' strength can change abruptly with the number of neighbours, which put steps of up to 75 meV per atom in the energies of their measured crystals as we scaled the cells. Such steps turned up with Cr, Mn, Fe, Co, Ni, Ge, Mo, Tc, Ru, Pd, In, Sn, W, Re, Tl and Pb, though seldom with some of them.", "caveats": ["Grey tin, the reference for Sn, really lies about 0.02 eV per atom below white tin, the metal (Mehl et al., arXiv:2010.07168), and r²SCAN makes that 0.13. So a metal's formation energy can be about 0.1 eV too high for each Sn atom, as our fit to measured intermetallics also finds, with a wide scatter. That changes its energy above competing phases only as far as elemental Sn is one of those competing phases."]}, "notes": ["Grey tin, the reference for Sn, really lies about 0.02 eV per atom below white tin, the metal (Mehl et al., arXiv:2010.07168), and r²SCAN makes that 0.13. So a metal's formation energy can be about 0.1 eV too high for each Sn atom, as our fit to measured intermetallics also finds, with a wide scatter. That changes its energy above competing phases only as far as elemental Sn is one of those competing phases.", "The dispersion term of r²SCAN+D3 can change abruptly with an atom's number of neighbours. As we scaled measured crystals' cells, this put steps of up to 6 meV per atom in the energies of some with Sn. We didn't check this crystal or its elements' references for such a step. One could make its cell and energy wrong."], "values": {"volume_Å3_per_atom": 28.18, "density_g_per_cm3": 5.9, "formation_energy_eV_per_atom": -0.896, "band_gap_eV": 0.0, "magnetic_order": "none"}, "structure": {"cell": {"a": 8.918, "c": 6.547}, "sites": [["Y", "4d", "1/3", "2/3", 0], ["Y", "6g", 0.2397, 0, 0.25], ["Sn", "6g", 0.6058, 0, 0.25]], "relaxed_in": "r²SCAN+D3", "starting_structure": "a measured one from the Crystallography Open Database", "before_relaxation": {"space_group": "P6_3/mcm", "cell": {"a": 8.902, "c": 6.536}, "sites": [["Y", "4d", "1/3", "2/3", 0], ["Y", "6g", 0.25, 0, 0.25], ["Sn", "6g", 0.61, 0, 0.25]]}}, "measured": ["Measured at an unlisted temperature: a = 8.902 Å and c = 6.536 Å (Acta Chemica Scandinavica 18, 2394, 1964; COD 1527516). The relaxed volume is 0.5% larger. In the measured cell, the relaxed fractional coordinates put every atom within 0.10 Å of its measured place."], "notes_on_the_results": {"notes": ["Relaxed Y₅Sn₃: space group P6_3/mcm, 16 atoms in the primitive cell, 28.18 Å³ per atom, 5.90 g/cm³", "Neighbours: Y1 has 6 Sn at 3.19 Å and 8 Y (2 at 3.27 and 6 at 3.83 Å). Y2 has 5 Sn (2 at 3.07, 1 at 3.26 and 2 at 3.55 Å) and 10 Y (2 at 3.70, 4 at 3.83 and 4 at 3.91 Å). Sn has 9 Y at 3.07 to 3.55 Å. The shortest Sn–Sn distance is 3.78 Å.", "Formation energy: −0.896 eV per atom, from hcp Y (space group P6_3/mmc, ferromagnetic in r²SCAN+D3, unlike the real metal; the moments lower it by about 40 meV per atom) and grey Sn (space group Fd-3m).", "Magnetism: no moments.", "This is the lowest state found from eight collinear starts. On the structure relaxed from parallel spins, rougher runs with fewer k-points give the states these energies in meV per Y: parallel, −1.0; no moments, 0. With the full k-points, and relaxed only where that promised a gain, the lowest of them loses its moments.", "Band gap (r²SCAN+D3): none, so it is a metal. The density of states at the Fermi level, averaged over about 0.1 eV, is 0.52 per eV per atom."]}, "run_times": {"this_calculation": ["r²SCAN+D3 single point, 7 runs (16 atoms): from 10 s (96 k-points, light settings) to 1.8 min (96 k-points, spin-polarised, light settings) on 4 vCPUs (AMD EPYC), summing to 3.9 min.", "r²SCAN+D3 single point, 8 runs: from 7 s (16 atoms, 288 k-points) to 2.3 min (32 atoms, 48 k-points, spin-polarised, light settings) on 16 vCPUs, summing to 5.5 min.", "r²SCAN+D3 relaxation (16 atoms, 150 k-points, 5 steps): 16 s on 16 vCPUs (Intel Xeon).", "r²SCAN+D3 single point with band energies (16 atoms, 150 k-points, bands at 68 k-points): 20 s on 16 vCPUs (Intel Xeon).", "s-dftd3, D3 dispersion energies at several volumes (16 atoms): 2 s on 4 vCPUs (AMD EPYC).", "Together these used 1.9 vCPU-hours."]}}